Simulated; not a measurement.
{"formula": "La2AgS4", "space_group": "P2_1/c", "property": "lattice thermal conductivity", "of": {"temperature_K": 600}, "method": {"name": "the phonons' Boltzmann equation with three-phonon, four-phonon and isotope scattering, and wave-like tunnelling between branches, on forces from r²SCAN", "program": "The DFT code, phono3py 4.13 and FourPhonon 1.3, with our own scripts for the force constants", "known_error": "In our tests near 300 K, some in PBEsol, crystals that were too anharmonic for this method or had imaginary modes came out at 0.3 to 4 times the measured value."}, "notes": ["The crystal is taken as perfectly ordered, and any mixing of its elements on one kind of site, as in a solid solution, would usually lower the conductivity, and greatly if their masses differ widely.", "An element's sites are numbered in the order in which the structure lists them.", "Wavevectors q are in the reciprocal axes of the conventional cell.", "The remaining notes are on the crystal's structure and ground state.", "r²SCAN puts Cu's and Ag's filled d levels too high, so such a compound's gap is typically 0.6 to 1.1 eV too narrow, and can close."], "caution": "Some of these results are doubtful; see the notes after them.", "values": {"conductivity_W_per_m_K": null}, "structure": {"cell": {"a": 8.05, "b": 7.553, "c": 10.99, "beta": 103.01}, "sites": [["Ag", "4e", 0.168, 0.1073, 0.4775], ["La", "4e", 0.0597, 0.637, 0.3394], ["La", "4e", 0.4483, 0.6976, 0.1506], ["S", "4e", 0.075, 0.6988, 0.6001], ["S", "4e", 0.2438, 0.1131, 0.7128], ["S", "4e", 0.3332, 0.6021, 0.8823], ["S", "4e", 0.3935, 0.0427, 0.0314]], "relaxed_in": "r²SCAN", "starting_structure": "a guess, made by putting other elements into another crystal's structure, and relaxing or resizing it with learned potentials"}, "ground_state": {"method": "r²SCAN", "program": "dft", "energy_above_hull_meV_per_atom": 28, "magnetic_order": "none"}, "notes_on_the_results": {"notes": ["The conductivity isn't settled, since at 600 K the calculated widths of its phonons are on average 11.8% of their frequencies, and we trust this perturbation theory only up to 8%. Without four-phonon scattering, whose calculated rates are unsure once they are so high, the mean width would be 6.6%. The fitted force constants give no imaginary phonon.", "The solution itself came to 0.47 W/(m K), as a mean over directions. That and the figures below may be far off, and count as no values. In our tests, crystals that were too anharmonic mostly came out at 0.4 to 0.9 times their measured conductivities, but CuI at 4 times. The force constants were fitted to the forces in 70 randomly displaced supercells, with Born charges found by perturbation theory with r²SCAN.", "By direction, the solution came to 0.45 W/(m K) along a, 0.45 along b and 0.50 along c.", "The heat capacity is 1.75 MJ/(m³ K). In displacements as large as classical thermal motion's, the cubic forces are 28% of the harmonic ones. The strongest bonds set that figure, which says little of a loosely held atom. Over all the modes, most of which carry little heat, the phonons' widths are on average 11.8% of their frequencies, and would be 6.6% without four-phonon scattering. Four-phonon collisions make 27% of the scattering of those that carry the heat.", "Half of the heat is carried by phonons below 33 cm⁻¹, and nine tenths below 144, in a spectrum that reaches 484 and whose widest gap runs from 300 to 484. Half is carried by free paths of over 2.2 nm, in modes that hold 0.62% of the heat capacity. Half is carried by phonons that are faster than 1.6 km/s, and half by those that live longer than 1.6 ps. These medians follow whichever modes still carry the heat, so more scattering can raise them.", "By frequency, in steps of 25 cm⁻¹ from zero, the shares of the heat are 33, 24, 12, 9, 7, 6, 1, 2 and 2%, with 4% above 225. By branch, counted from the lowest at each wavevector, the first 6 carry 16, 25, 12, 1, 1 and 1%, and the other 78 together 46%.", "These are the 8 modes with the largest shares of the heat on this mesh of 175 wavevectors, each with its number of equivalent wavevectors, its frequency, speed and lifetime, and their joint share: branch 3 at q = (0, 0, 1/5), ×2, 26 cm⁻¹, 3.9 km/s, 6.3 ps, 6.3%; branch 2 at q = (0, 1/7, 1/5), ×4, 21 cm⁻¹, 2.2 km/s, 7.0 ps, 4.1%; branch 2 at q = (0, 1/7, 0), ×2, 16 cm⁻¹, 2.4 km/s, 10 ps, 4.0%; branch 2 at q = (0, 0, 1/5), ×2, 15 cm⁻¹, 2.4 km/s, 10 ps, 4.0%; branch 1 at q = (1/5, 1/7, 0), ×4, 21 cm⁻¹, 1.9 km/s, 6.3 ps, 3.1%; branch 3 at q = (0, 1/7, 0), ×2, 27 cm⁻¹, 3.3 km/s, 3.7 ps, 2.7%; branch 2 at q = (1/5, 0, 0), ×2, 20 cm⁻¹, 2.2 km/s, 5.7 ps, 2.7%; branch 2 at q = (1/5, 1/7, 0), ×4, 24 cm⁻¹, 1.9 km/s, 3.8 ps, 2.1%. The modes nearest Γ also stand for the longer waves that the mesh misses, so their shares, and those of the lowest frequencies, depend on the mesh. The four-phonon rates are sampled at random, so the lifetime and share of a mode that is scattered mostly that way can be far off.", "It would be 17% higher without four-phonon scattering, the same with one isotope of each element, and the same by relaxation times. Tunnelling between modes gives 64% of it, or 0.30 W/(m K), which is left out of the shares of the heat above. Our own correction for the longest sound waves, which phono3py's mesh samples poorly, gives 6% of the conductivity. In grains of 100 nm, whose walls scatter every phonon, it is 0.45 W/(m K), or 96% as much. That includes 0.30 W/(m K) of tunnelling, which was calculated again with the walls' scattering added to the modes' widths. Of the heat in those grains, tunnelling aside, half is carried below 43 cm⁻¹ and nine tenths below 147, and the lowest three branches carry 48%. With tunnelling, the conductivity within such a grain is 0.44 W/(m K) along a, 0.44 along b and 0.48 along c. Tunnelling isn't calculated again for the mean values without four-phonon scattering and with one isotope of each element, but is held at 0.30 W/(m K).", "By the fitted force constants, the lowest optical mode at Γ is 32 cm⁻¹, with 57% of its kinetic energy on Ag, 28% on La (19% on La2) and 15% on S; and the lowest mode of the waves that double the cell, at q = (0, 0, 1/2), is 25 cm⁻¹, with 46% of its kinetic energy on Ag, 37% on La (20% on La2 and 17% on La1) and 17% on S. Under 40 cm⁻¹ the fit can be off by tens of cm⁻¹, and can hide a weak instability. A mode can be low because its atoms are heavy, so these shares needn't show which atom is held most loosely.", "At 600 K its phonons are strongly damped. Heat then also shifts their frequencies, which is left out, and can change the value by a third or more.", "A separate calculation of its harmonic spectrum, by frozen waves, found no imaginary mode at its own wavevectors."]}, "run_times": {"this_property": ["Drawing of randomly displaced supercells: 2 s on 4 vCPUs (Intel Xeon).", "r²SCAN single point, 74 runs: from 9 s (84 atoms, 4 k-points) to 3.7 min (140 atoms, 2×2×2 k-mesh) on 16 vCPUs, summing to 58 min.", "r²SCAN DFPT permittivity and Born charges with their ground state (28 atoms, 24 k-points, further k-points of its own for the field's response): 34 s on 16 vCPUs (AMD EPYC).", "phono3py and FourPhonon, phonon Boltzmann transport with three-phonon scattering and randomly sampled four-phonon processes, after a fit of force constants to given forces (28 atoms, 175 three-phonon q-points): 8.1 min on 16 vCPUs (AMD EPYC).", "Together these used 18 vCPU-hours."]}}